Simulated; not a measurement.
{"formula": "Co3Ga2Ge2", "space_group": "Immm", "property": "surface energy and work function", "of": {"face": "(0 0 1)", "terminations": ["Ge, with Co at 1.31 Å beneath it as cut", "Ga, with Co at 1.32 Å beneath it as cut"]}, "method": {"name": "r²SCAN on a slab", "program": "dft", "known_error": "In our r²SCAN tests on four faces of Fe and Ni, work functions were 0.25 to 1.0 eV too low, and Fe's mean surface energy matched measurement; other magnets' are untested."}, "notes": ["The slab was started in the crystal's magnetic order, and no other was tried at the face.", "The surface stress is rough: in our test on one face of a metal, it went from 0.8 to 1.9 N/m with the mesh and the thickness.", "The moments are sizes, for each element's outermost atoms, however deep those lie. Each is within a sphere whose radius is about 0.4 of its atom's shortest bond, so a change in that bond at the face changes the value by that alone.", "The slab's two sides differ, so its energy and stress are their means, and any pair of numbers is in the order of the terminations.", "The slab is bare and stoichiometric. A learned potential (PET-OMat) chose its cut and starting positions, from which r²SCAN relaxed it, with its middle held. A reconstruction may have been missed, and no other thickness was tried.", "The remaining notes are on the crystal's structure and ground state.", "r²SCAN puts the magnetic metals Cr, Fe and Co too low in energy beside many of their compounds, so one that has been made can seem unstable, most of all where that element is among its competing phases.", "r²SCAN can give a metal moments that are too large, or that the real one lacks, and can choose the wrong order."], "values": {"mean_surface_energy_J_per_m2": 1.68, "work_function_eV": [4.55, 4.24], "mean_tensile_surface_stress_averaged_over_directions_N_per_m": 1.8, "outer_atoms_move_out_from_slab_middle_A": [{"Ge": -0.24}, {"Ga": -0.16}], "moment_within_spheres_of_topmost_atoms_μB": [{"Co": 0.13}, {"Co": 0.06}], "their_moment_within_spheres_in_the_crystal_μB": [{"Co": 0.81}, {"Co": 0.0}]}, "structure": {"cell": {"a": 3.947, "b": 4.059, "c": 11.35}, "sites": [["Co", "2a", 0, 0, 0], ["Co", "4i", 0, 0, 0.2396], ["Ga", "4j", 0.5, 0, 0.3833], ["Ge", "4j", 0.5, 0, 0.1244]], "relaxed_in": "r²SCAN", "starting_structure": "a calculated one from the Alexandria database", "slab": {"atoms": 14, "thickness_A": 11.4, "surface_cell": {"a": 3.95, "b": 4.06, "gamma": 90.0}}}, "ground_state": {"method": "r²SCAN", "program": "dft", "energy_above_hull_meV_per_atom": 57, "magnetic_order": "ferromagnetic"}, "notes_on_the_results": {"notes": ["The cut breaks 25.0 Co–Ga (2.46 to 2.56 Å), 25.0 Ga–Ge (2.83 Å), 12.5 Co–Ge (2.43 Å), 6.2 Co–Co (2.72 Å) and 6.2 Ge–Ge (2.82 Å) bonds per nm², for the two new faces together.", "Another cut of this face gives 1.71 J/m²."]}, "run_times": {"this_property": ["The learned potential PET-OMat, first guess at the structure, which DFT may not use (7 atoms): 9 s on 4 vCPUs (AMD EPYC).", "The learned potential PET-OMat, screening and relaxations of candidate slabs, 3 runs (at most 96 atoms): from 37 s (1 face) to 3.9 min (13 faces) on 16 vCPUs, summing to 5.6 min.", "r²SCAN relaxation in a fixed cell, 4 runs (spin-polarised, cell with vacuum): from 42 s (14 atoms, 90 k-points, 4 steps) to 2.0 min (21 atoms, 81 k-points, 7 steps) on 16 vCPUs (AMD EPYC), summing to 5.9 min.", "r²SCAN single point, 8 runs (spin-polarised): from 43 s (7 atoms, 3,528 k-points) to 90 s (21 atoms, 196 k-points, cell with vacuum) on 16 vCPUs (AMD EPYC), summing to 9.4 min.", "Together these used 5.6 vCPU-hours.", "These runs were for 4 cuts of its faces together."]}}